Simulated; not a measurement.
{"formula": "AcMnO4", "space_group": "I4_1/amd", "property": "magnetocrystalline anisotropy and orbital moments", "method": {"name": "r²SCAN with spin–orbit coupling, in the projected form, by second variation", "program": "dft", "known_error": "Our tests hardly cover such a crystal, and so don't give its error. r²SCAN has no unique form for spins that can tilt. On 60 random magnets with small cells, in the DFT code but with older PAW data and coarser k-meshes, the spin–orbit part in its multicollinear form, which we trust less, differed from the projected form's by a median of 21%, and had the other sign for 6. In the projected form, second variation came within 10% of self-consistent runs for 56 of the 58 of those that had both."}, "notes": ["These values belong to the calculated collinear order, which may well not be the real one, and another order would have others.", "With so heavy an element, second variation can be a third off a self-consistent result.", "The anisotropy is for 0 K, and includes the dipolar energy. We haven't tested the orbital moments against measurements.", "The remaining notes are on the crystal's structure and ground state.", "In our tests on oxides, the gap in r²SCAN with a U missed measured ones by 0.5 eV on average, and was about as often too wide as too narrow.", "r²SCAN+U can choose the wrong magnetic order, or give one to a crystal that really has none."], "caution": "Some of these results are doubtful; see the notes after them.", "values": {"anisotropy_constant_MJ_per_m3": 0.27, "anisotropy_energy_meV_per_magnetic_atom": 0.16, "easy_axis": "c", "direction_is_clear_of_the_known_error": null, "orbital_moments_μB": {"spins along c": {"Mn": -0.032}, "spins along a": {"Mn": -0.027}}}, "structure": {"origin_choice": 2, "cell": {"a": 7.6, "c": 6.658}, "sites": [["Mn", "4a", 0, 0.75, 0.125], ["Ac", "4b", 0, 0.25, 0.375], ["O", "16h", 0, 0.0775, 0.7141]], "relaxed_in": "r²SCAN+U (U = 1.7 eV on Mn)", "starting_structure": "a calculated one from the Alexandria database"}, "ground_state": {"method": "r²SCAN+U", "program": "dft", "energy_above_hull_meV_per_atom": 78, "magnetic_order": "antiferromagnetic"}, "notes_on_the_results": {"notes": ["In the calculated order, spins are opposed in all of the Mn–Mn pairs at 4.15 Å. The real crystal's pattern can be another.", "These values may be far off, even in sign, since it is an insulator whose Mn has 2 of one spin's d orbitals, and none of the other's, over 80% full.", "Spin–orbit coupling is added to the collinear state by second variation. In r²SCAN the spin moments within atomic spheres are Mn ±1.44, O ±0.05 μB. This calculation leaves out the U, so its moments and gap differ from the ground state's. Without spin–orbit coupling, and on a rough k-mesh, the gap is about 1.6 eV.", "The easy axis comes out as c. Spins at right angles to it, along a, cost 0.162 meV per magnetic atom more, so K = 0.270 MJ/m³, to within about 0.001 from the k-points and their smearing. In our tests on insulators semilocal functionals have missed by as much as this K, so which direction is easiest is in some doubt.", "In meV per magnetic atom, the energy along a less that along c is made of +0.158 from spin–orbit coupling in second variation and +0.004 from the dipolar fields between the atoms (without a sample's shape). Half the change in each element's spin–orbit energy is Mn +0.030, Ac +0.114, O +0.005. That splits what two elements cause together equally between them, and would add up to the first part if second order were exact.", "Orbital moments are means over a site's atoms, projected on orthogonalised (Löwdin) atomic orbitals, in second variation, and positive where parallel to the atom's spin.", "The dipolar part is summed over the spin density of the run without spin–orbit coupling. It leaves out each atom's field on itself, taking an atom to be all the points that lie nearest to it. With touching spheres as the atoms, it would be +0.000 meV per magnetic atom, in place of +0.004.", "In its projected form, r²SCAN sees the spin density only along the direction that is being tested, so a tilt of the spins away from that direction has no exchange field.", "The finest k-mesh has 1,215 points, with a smearing of 0.05 eV. The directions are compared by their free energies at that smearing. The PAW data and the cutoff, of 594 eV, are the defaults of the DFT code."]}, "run_times": {"this_property": ["r²SCAN single point (12 atoms, 45 k-points, spin-polarised): 18 s on 4 vCPUs (Intel Xeon).", "NumPy and SciPy, dipolar sum over the spin density: 14 s on 4 vCPUs (Intel Xeon).", "r²SCAN single point with force-theorem magnetic anisotropy, continued from the converged state, 2 runs (12 atoms, 45 k-points, spin-polarised): 3.1 min (360-point k-mesh for the non-self-consistent bands) and 5.9 min (1,215-point k-mesh for the non-self-consistent bands) on 4 vCPUs (Intel Xeon).", "Together these used 38 vCPU-minutes."]}}